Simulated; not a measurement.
{"formula": "BaAuScTe3", "space_group": "Pnma", "property": "spin–orbit splittings at the band edges", "method": {"name": "r²SCAN with spin–orbit coupling", "program": "dft", "known_error": "In our tests on 11 semiconductors with no atom heavier than tellurium, r²SCAN's split-off energies were typically 5% under the measured ones (in Carrier and Wei, arXiv:cond-mat/0403409), while its gaps are usually too narrow, and its spin splittings have had only one test against measurement (Sakano et al., arXiv:1205.3005)."}, "notes": ["The bands, and so the gap, were made self-consistent with spin–orbit coupling, with no atom moved.", "The crystal has an inversion, which with time reversal keeps every level twofold, so no band's spins are split.", "The remaining notes are on the crystal's structure and ground state.", "Without spin–orbit coupling, a narrow gap in r²SCAN+rVV10 of a compound of Sb, Te, Hg or Tl can be too wide as well as too narrow.", "With spin–orbit coupling a gap in r²SCAN+rVV10 is usually too narrow, so it needn't be nearer the real one than the gap without."], "caution": "The crystal's structure or ground state is in some doubt; see the notes after the results.", "values": {"r²SCAN_gap_without_the_coupling_eV": 0.51, "r²SCAN_gap_with_the_coupling_eV": 0.4, "valence_top_at": "Γ", "conduction_bottom_at": "Γ", "valence_spin_splitting_meV": 0, "valence_spin_splitting_coefficient_α_eV_Å": 0, "conduction_spin_splitting_meV": 0, "conduction_spin_splitting_coefficient_α_eV_Å": 0}, "structure": {"cell": {"a": 14.691, "b": 4.366, "c": 11.362}, "sites": [["Ba", "4c", 0.2224, 0.25, 0.0491], ["Au", "4c", 0.4909, 0.25, 0.5869], ["Sc", "4c", 0.0154, 0.25, 0.3328], ["Te", "4c", 0.0972, 0.25, 0.5677], ["Te", "4c", 0.3581, 0.25, 0.7635], ["Te", "4c", 0.3911, 0.25, 0.3634]], "relaxed_in": "r²SCAN+rVV10", "starting_structure": "a calculated one from the Open Quantum Materials Database"}, "ground_state": {"method": "r²SCAN+rVV10", "program": "dft", "energy_above_hull_meV_per_atom": 13, "magnetic_order": "none"}, "notes_on_the_results": {"notes": ["Without the coupling, neither edge is a threefold level that lies clear of the other bands, so no split-off energy is given.", "The remaining notes are on the crystal's structure and ground state.", "The ground state's band edges weren't searched for again with spin–orbit coupling, so its gap with that may be too wide."]}, "run_times": {"this_property": ["r²SCAN single point (24 atoms, 12 k-points): 23 s on 4 vCPUs (Intel Xeon).", "r²SCAN single point (24 atoms, 60 k-points): 23 s on 16 vCPUs (Intel Xeon).", "r²SCAN single point with band energies, 2 runs (24 atoms, 40 k-points): 34 s (bands at 4 k-points) and 55 s (bands at 70 k-points) on 16 vCPUs (Intel Xeon).", "r²SCAN+SOC single point with band energies (24 atoms, 20 k-points, with a search for the band edges over many further k-points): 74 s on 16 vCPUs (Intel Xeon).", "Together these used 51 vCPU-minutes."]}}